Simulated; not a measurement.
{"formula": "MgH2Se2O8", "space_group": "P2_1/c", "property": "effective masses", "method": {"name": "r²SCAN without spin–orbit coupling or phonons, as the bare bands' conductivity masses, averaged over each edge's carriers at 300 K", "program": "The DFT code and BoltzTraP2 26.3.1", "known_error": "We have no test on bands as narrow as its holes', whose masses depend strongly on the functional, and whose real carriers often hop as small polarons, while in our tests the electrons' masses of 12 semiconductors were 8% off HSE06's."}, "notes": ["A carrier's mass is the harmonic mean over directions.", "The distance to the next band is the least at one k-point, among the states within 0.1 eV of the edge.", "The remaining notes are on the crystal's structure and ground state.", "The gap in r²SCAN is typically 20 to 30% too narrow, by our tests."], "values": {"electron_mass_mₑ": 0.63, "electron_masses_by_direction_mₑ": {"along b": 0.6, "at 3° from a": 0.62, "at 3° from the normal to the ab plane": 0.69}, "electron_density_of_states_mass_mₑ": 0.62, "effective_density_of_conduction_states_at_300_K_per_cm3": 1.2e+19, "conduction_bottom_at": "Γ", "distance_to_the_next_conduction_band_eV": 1.14, "hole_mass_mₑ": 4.2, "hole_masses_by_direction_mₑ": {"at 18° from a": 3.1, "along b": 3.3, "at 18° from the normal to the ab plane": 11}, "hole_density_of_states_mass_mₑ": 4.6, "effective_density_of_valence_states_at_300_K_per_cm3": 2.5e+20, "valence_top_at": "Γ", "distance_to_the_next_valence_band_eV": 0.0}, "structure": {"cell": {"a": 5.096, "b": 8.629, "c": 8.284, "beta": 118.62}, "sites": [["Mg", "2a", 0, 0, 0], ["H", "4e", 0.4318, 0.0111, 0.6408], ["Se", "4e", 0.3322, 0.6819, 0.2806], ["O", "4e", 0.0505, 0.6295, 0.3068], ["O", "4e", 0.3067, 0.6366, 0.7183], ["O", "4e", 0.3118, 0.5856, 0.0928], ["O", "4e", 0.3458, 0.1468, 0.0419]], "relaxed_in": "r²SCAN", "starting_structure": "a measured one from the Crystallography Open Database"}, "ground_state": {"method": "r²SCAN", "program": "dft", "energy_above_hull_meV_per_atom": 9, "magnetic_order": "none"}, "run_times": {"this_property": ["r²SCAN single point with band energies, 5 runs (26 atoms, 36 k-points): from 13 s (bands at 53 k-points) to 28 s (bands at 320 k-points) on 16 vCPUs (AMD EPYC), summing to 1.8 min.", "BoltzTraP2, band interpolation and Boltzmann transport (26 atoms, 7 bands, 481 irreducible k-points): 5 s on 4 vCPUs (AMD EPYC).", "Together these used 29 vCPU-minutes."]}}